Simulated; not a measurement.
{"formula": "LaZnAl6", "space_group": "P4/mmm", "property": "relaxed structure and formation energy", "method": {"name": "r²SCAN", "program": "dft", "known_error": "On alloys and other crystals with few anions or none in our tests, it missed measured formation enthalpies by 0.05 eV per atom and volumes by 1.5% on average. Its competing phases and elements may have used any of our builds. Put on one zero, their energies agreed within 0.13 meV per atom in nine of ten, but about one magnetic run in fifty ended in another state."}, "notes": ["A learned potential took the relaxation's first steps, and DFT finished it. No distortion of lower symmetry was looked for, except any that an order of spins or orbitals brings, so the crystal may be unstable against one.", "The hull is built from a list of measured and predicted phases of these elements, in the same method. Most of those were relaxed by a learned potential and then loosely by DFT, which in a few left the potential's cell as it was.", "The states at the Fermi level are averaged over about 0.1 eV.", "A label such as Al1 counts that element's sites, in the structure's order.", "The formation energy is relative to double hcp La, hcp Zn and fcc Al.", "Our list of phases has no other structure of this formula, so none was compared."], "values": {"formation_energy_eV_per_atom": -0.219, "energy_above_hull_meV_per_atom": 76, "cohesive_energy_eV_per_atom": 3.59, "band_gap_eV": 0.0, "states_at_fermi_level_per_eV_per_atom": 0.26, "unenhanced_sommerfeld_coefficient_mJ_per_K2_per_mol_of_atoms": 0.62, "density_g_per_cm3": 3.79, "volume_Å3_per_atom": 20.06, "magnetic_order": "none", "dimensions_of_bonding": 3, "is_polar": false, "nearest_neighbours_Å": {"Al–Al": 2.52, "Zn–Al": 2.62, "La–Al": 3.42}, "neighbours": {"La": "16 Al (8 at 3.42 and 8 at 3.46 Å)", "Zn": "8 Al at 2.62 Å [cube]", "Al1": "5 Al (1 at 2.52 and 4 at 2.63 Å) and 4 La at 3.42 Å", "Al2": "2 Zn at 2.62 Å, 7 Al (2 at 2.63, 1 at 2.68 and 4 at 3.18 Å) and 2 La at 3.46 Å"}, "shortest_distances_of_other_pairs_Å": {"La–Zn": 3.98}, "lowest_mixture_of_other_formulas": [{"formula": "LaZnAl3", "space_group": "I4mm", "share_of_atoms": 0.625, "formation_energy_eV_per_atom": -0.472, "structure_is_from": "Alexandria"}, {"formula": "Al", "share_of_atoms": 0.375}], "energy_above_that_mixture_meV_per_atom": 76}, "structure": {"cell": {"a": 4.491, "c": 7.956}, "sites": [["La", "1a", 0, 0, 0], ["Zn", "1b", 0, 0, 0.5], ["Al", "2h", 0.5, 0.5, 0.1585], ["Al", "4i", 0, 0.5, 0.3313]], "relaxed_in": "r²SCAN", "before_relaxation": {"source": "a calculated one from the Alexandria database", "space_group": "P4/mmm", "cell": {"a": 4.526, "c": 7.937}, "sites": [["La", "1a", 0, 0, 0], ["Zn", "1b", 0, 0, 0.5], ["Al", "2h", 0.5, 0.5, 0.1589], ["Al", "4i", 0, 0.5, 0.33]]}}, "notes_on_the_results": {"notes": ["No lower state came from starting with parallel or opposed spins."]}, "run_times": {"relaxation_and_ground_state": ["The learned potential PET-MAD, first guess at the structure, which DFT may not use (8 atoms): 15 s on 4 vCPUs (Intel Xeon).", "r²SCAN single point, 9 runs: from 9 s (8 atoms, 192 k-points, light settings) to 24 s (16 atoms, 128 k-points, spin-polarised, light settings) on 4 vCPUs (Intel Xeon), summing to 2.2 min.", "r²SCAN single point (16 atoms, 96 k-points, spin-polarised, light settings): 6 s on 16 vCPUs (Intel Xeon).", "r²SCAN relaxation (8 atoms, 294 k-points, 5 steps): 17 s on 4 vCPUs (Intel Xeon).", "r²SCAN relaxation (8 atoms, 512 k-points, 5 steps): 7 s on 16 vCPUs (Intel Xeon).", "r²SCAN single point with band energies (8 atoms, 294 k-points, bands at 148 k-points): 16 s on 4 vCPUs (Intel Xeon).", "Together these used 16 vCPU-minutes."]}}